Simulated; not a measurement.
{"formula": "KTlAgI3", "space_group": "P2_1/m", "property": "Bader charges", "method": {"name": "r²SCAN+rVV10, with Bader's analysis of the density", "program": "our DFT code", "known_error": "In our tests on over 100 crystals, our DFT code's and VASP's mean charges of an element differed by 0.01 e in the median, and by about 0.3 e at most, in perchlorates, where our DFT code's match a calculation with all the electrons."}, "notes": ["Sites are numbered by element in the order of the structure's list, and are given only where an element's atoms differ by 0.05 e or more.", "A Bader charge is not an oxidation state: in a salt it's usually smaller, and in an alloy it also counts how the atoms share the space.", "Our own script averages the atoms' charges, and gives any maximum of the density on a bond between two like atoms of a non-metal or metalloid to those atoms.", "The values leave out spin–orbit coupling.", "The remaining notes are on the crystal's structure and ground state.", "r²SCAN+rVV10 puts Cu's and Ag's filled d levels too high, so such a compound's gap is typically 1 to 2 eV too narrow, and can close.", "With spin–orbit coupling a gap in r²SCAN+rVV10 is usually too narrow, so it needn't be nearer the real one than the gap without."], "values": {"mean_charges_e": {"K": 0.81, "Tl": 0.62, "Ag": 0.3, "I": -0.58}, "charges_of_unlike_sites_e": {"I1": -0.72, "I2": -0.42, "I3": -0.6}, "mean_basin_volumes_Å3": {"K": 21.9, "Tl": 32.9, "Ag": 22.7, "I": 50.1}}, "structure": {"cell": {"a": 10.193, "b": 4.61, "c": 10.294, "beta": 101.47}, "sites": [["K", "2e", 0.157, 0.25, 0.1542], ["Tl", "2e", 0.6783, 0.25, 0.2138], ["Ag", "2e", 0.5711, 0.25, 0.5803], ["I", "2e", 0.0832, 0.25, 0.8152], ["I", "2e", 0.2852, 0.25, 0.4919], ["I", "2e", 0.5944, 0.25, 0.862]], "relaxed_in": "r²SCAN+rVV10", "starting_structure": "a calculated one from the Alexandria database"}, "ground_state": {"method": "r²SCAN+rVV10", "program": "our DFT code", "energy_above_hull_meV_per_atom": 33, "magnetic_order": "none"}, "notes_on_the_results": {"notes": ["The basins leave out 4% of the cell, where the density is under 0.001 electrons per bohr³."]}, "run_times": {"this_property": ["Our DFT code, r²SCAN+rVV10 single point with Bader charges (12 atoms, 80 k-points): 17 s on 16 vCPUs (Intel Xeon)."]}}